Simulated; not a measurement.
{"formula": "BaNbS3", "space_group": "Pm-3m", "property": "Bader charges", "method": {"name": "r²SCAN, with Bader's analysis of the density", "program": "our DFT code", "known_error": "In our tests on over 100 crystals, our DFT code's and VASP's mean charges of an element differed by 0.01 e in the median, and by about 0.3 e at most, in perchlorates, where our DFT code's match a calculation with all the electrons."}, "notes": ["A Bader charge is not an oxidation state: in a salt it's usually smaller, and in an alloy it also counts how the atoms share the space.", "Our own script averages the atoms' charges, and gives any maximum of the density on a bond between two like atoms of a non-metal or metalloid to those atoms.", "Electrons between the atoms, as in an electride, count as an atom's unless the density has a maximum there."], "caution": "The crystal's structure or ground state is in some doubt; see the notes after the results.", "values": {"mean_charges_e": {"Ba": 1.56, "Nb": 1.91, "S": -1.16}, "mean_basin_volumes_Å3": {"Ba": 26.3, "Nb": 12.2, "S": 25.9}}, "structure": {"cell": {"a": 4.879}, "sites": [["Ba", "1a", 0, 0, 0], ["Nb", "1b", 0.5, 0.5, 0.5], ["S", "3c", 0, 0.5, 0.5]], "relaxed_in": "r²SCAN", "starting_structure": "a calculated one from the Open Quantum Materials Database"}, "ground_state": {"method": "r²SCAN", "program": "our DFT code", "energy_above_hull_meV_per_atom": 59, "magnetic_order": "ferromagnetic", "kind_of_order_is_decided_in_this_method": false}, "notes_on_the_results": {"notes": ["The remaining notes are on the crystal's structure and ground state.", "Another structure of this formula, one from the Materials Project in space group P6_3/mmc, lies 41 meV per atom below the crystal.", "DFT often gives a metal weak moments that the real one lacks, so this one's may not be real."]}, "run_times": {"this_property": ["Our DFT code, r²SCAN single point with Bader charges (5 atoms, 686 k-points, spin-polarised): 26 s on 4 vCPUs (Intel Xeon)."]}}